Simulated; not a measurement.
{"formula": "ZrNi5", "space_group": "F-43m", "property": "magnetocrystalline anisotropy and orbital moments", "method": {"name": "r²SCAN with spin–orbit coupling, by second variation with a local stand-in for r²SCAN's exchange–correlation kernel in the spins' response", "program": "dft", "known_error": "We haven't tested its orbital moments against measurements."}, "notes": ["Orbital moments are means over a site's atoms, within atomic spheres, in second variation, and positive where parallel to the atom's spin.", "The finest k-mesh has 512 points, with 53 empty bands and a smearing of 0.1 eV.", "An element's sites are numbered as they come in the structure.", "The remaining notes are on the crystal's structure and ground state.", "r²SCAN can give a metal moments that are too large, or that the real one lacks, and can choose the wrong order."], "structure": {"cell": {"a": 6.647}, "sites": [["Zr", "4a", 0, 0, 0], ["Ni", "4c", 0.25, 0.25, 0.25], ["Ni", "16e", 0.6235, 0.6235, 0.6235]], "relaxed_in": "r²SCAN", "starting_structure": "a calculated one from the Materials Project"}, "values": {"anisotropy_constant_MJ_per_m3": null, "spin_magnetisation_T": 0.24, "orbital_moments_μB": {"spins along a": {"Zr": -0.003, "Ni1": 0.065, "Ni2": 0.016}}}, "ground_state": {"method": "r²SCAN", "program": "dft", "energy_above_hull_meV_per_atom": 0, "magnetic_order": "ferromagnetic"}, "notes_on_the_results": {"notes": ["Spin–orbit coupling is added to the collinear state by second variation. In r²SCAN the spin moments within atomic spheres are Zr −0.12, Ni1 0.69, Ni2 0.30 μB.", "The crystal and its order are cubic, so to second order in the coupling no direction is favoured. The fourth-order constant that is left isn't calculated. In a metal it is usually some hundredths of a MJ/m³, but can be much more where an atom has a large orbital moment."]}, "run_times": {"this_property": ["r²SCAN single point with force-theorem magnetic anisotropy (6 atoms, 8×8×8 k-mesh, spin-polarised): 25 s on 4 vCPUs (AMD EPYC)."]}}